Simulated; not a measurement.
{"formula": "Rh2PtGe4", "space_group": "C2/m", "property": "optical response and colour of a metal", "method": {"name": "r²SCAN", "program": "dft", "known_error": "In our tests on 21 metals, its reflectance near 633 nm missed the measured one by 4 percentage points in the median, but by 19 to 28 in copper, TiN and AuAl₂, and in an earlier test by 38 in VN."}, "notes": ["The spectrum is that of independent particles, without local fields or spin–orbit coupling. The free electrons' damping isn't calculated, but taken as 0.1 eV. The transitions between bands are smeared by 0.1 eV, and their lifetimes, which would smooth peaks and dips, are left out.", "A reflectance is a flat surface's at normal incidence, and the colour is that of its mirror reflection in daylight. They and ε are means over polarisations. The film is free-standing and has that mean ε, and the sunlight is AM1.5G. The sphere is far smaller than the wavelength, and a value for a range is a mean over photon energy.", "The lowest plasmon is taken as the first energy at which ε₁ rises through zero with an ε₂ under 2, or under 5 if that zero is sharp. The strongest peak of energy loss can lie far higher. Over 8 eV ε₁ often grazes zero, so the plasmon can be many eV wide, and another zero could have counted. Its energy hasn't been tested against measurement."], "values": {"unscreened_plasma_energy_of_free_electrons_eV": 4.24, "least_unscreened_plasma_energy_over_polarisations_eV": 3.02, "polarisation_of_plasmon_and_onset": "in the direction in which the crystal conducts best", "lowest_plasmon_eV": 19.73, "interband_onset_eV": null, "reflectance_percent": {"450 nm": 48, "550 nm": 50, "633 nm": 52, "650 nm": 52}, "permittivity_at_633_nm": {"ε1": 4.9, "ε2": 21}, "interband_ε2": {"0.5 eV": 31, "0.75 eV": 30, "1 eV": 22, "1.25 eV": 20, "1.5 eV": 24, "2 eV": 20, "3 eV": 14, "5 eV": 13}, "colour_CIELAB": {"L*": 76, "a*": 1, "b*": 2, "C*": 3}, "sunlight_absorbed_by_an_opaque_piece_percent": 47, "daylight_through_a_10_nm_film_percent": 24, "width_of_hyperbolic_range_eV": 0.0, "absorption_of_a_small_sphere_in_water_um2_per_um3": {"400 to 700 nm": 13, "700 to 1350 nm": 5.0}, "mean_interband_ε2_from_800_to_2500_nm": 25}, "structure": {"cell": {"a": 12.332, "b": 3.31, "c": 6.229, "beta": 115.29}, "sites": [["Rh", "4i", 0.2547, 0, 0.3072], ["Pt", "2a", 0, 0, 0], ["Ge", "4i", 0.0927, 0, 0.4614], ["Ge", "4i", 0.35, 0, 0.0285]], "relaxed_in": "r²SCAN", "starting_structure": "a calculated one from the Alexandria database"}, "ground_state": {"method": "r²SCAN", "program": "dft", "energy_above_hull_meV_per_atom": 65, "magnetic_order": "none"}, "notes_on_the_results": {"notes": ["The free electrons' plasma energy is 4.24 eV (5.1 along b, 4.3 at 12° from c and 3.0 at 37° from a). The plasmon is given for light polarised in the direction in which the crystal conducts best. That polarisation's ε₁ first rises through zero at 1.21 eV, but with an ε₂ of 25 that is too damped to count as a plasmon. The lowest zero that is sharp, or has little loss, is the plasmon at 19.73 eV.", "For light polarised in the direction in which the crystal conducts best, the ε₂ of the transitions between bands is already over 1 at 0.3 eV, the lowest energy that is looked at, so no onset is given. A clear window, in which it stays under 1 just above the plasmon, is looked for only where the plasmon lies under 5 eV.", "At 633 nm, by axis, ε is −0.89 + 19i along b, 2.6 + 21i along c and 13 + 23i perpendicular to the bc plane. Depending on the polarisation, the reflectance runs from 51 to 54%, a contrast of 2 points by the unrounded values.", "The absorption of a small sphere of it in water has no strong, clear peak between 0.5 and 5 eV, but rises to 41 μm² per μm³ by 5 eV. The sphere's plasmon needs ε₁ near −3.5 and a small ε₂.", "From 4.17 eV to 5.10 eV, ε₁ is negative for one polarisation and positive for another, and that is the widest of several such stretches. But to count as hyperbolic it has to be larger in size than ε₂ in both, and no such range is 0.05 eV wide. Within that stretch it comes nearest at 4.83 eV, where ε is −1.4 + 13i at 30° from c and 1.1 + 11i along b."]}, "run_times": {"this_property": ["r²SCAN single point with independent-particle optics (7 atoms, 560 k-points, 106 bands, k·p interpolation between the k-points): 1.9 min on 4 vCPUs (AMD EPYC)."]}}